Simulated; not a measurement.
{"formula": "Li14P2O3N6", "space_group": "P-3", "property": "relaxed structure and formation energy", "method": {"name": "r²SCAN", "program": "dft", "known_error": "On compounds other than oxides and halides in our tests, it missed measured formation enthalpies by 0.06 eV per atom and volumes by 1.6% on average. Its competing phases and elements may have used any of our builds. Put on one zero, their energies agreed within 0.13 meV per atom in nine of ten, but about one magnetic run in fifty ended in another state."}, "notes": ["A learned potential took the relaxation's first steps, and DFT finished it. No distortion of lower symmetry was looked for, except any that an order of spins or orbitals brings, so the crystal may be unstable against one.", "The hull is built from a list of measured and predicted phases of these elements, in the same method. Most of those were relaxed by a learned potential and then loosely by DFT, which in a few left the potential's cell as it was.", "A label such as Li1 counts that element's sites, in the structure's order.", "The formation energy is relative to bcc Li, black P (measured enthalpies usually start from red P or else from white P, which lies higher), O₂ molecules and N₂ molecules.", "Our list of phases has no other structure of this formula, so none was compared.", "The gap in r²SCAN is typically 20 to 30% too narrow, by our tests."], "structure": {"cell": {"a": 5.633, "c": 7.966}, "sites": [["Li", "2c", 0, 0, 0.2503], ["Li", "6g", 0.0452, 0.3526, 0.0893], ["Li", "6g", 0.0809, 0.7035, 0.4087], ["P", "2d", "1/3", "2/3", 0.7274], ["O", "1a", 0, 0, 0], ["O", "2d", "1/3", "2/3", 0.9472], ["N", "6g", 0.0698, 0.694, 0.6748]], "relaxed_in": "r²SCAN", "before_relaxation": {"source": "a calculated one from the Materials Project", "space_group": "P-3", "cell": {"a": 5.699, "c": 8.072}, "sites": [["Li", "2c", 0, 0, 0.2503], ["Li", "6g", 0.0429, 0.3528, 0.0892], ["Li", "6g", 0.0827, 0.7043, 0.409], ["P", "2d", "1/3", "2/3", 0.7259], ["O", "1a", 0, 0, 0], ["O", "2d", "1/3", "2/3", 0.9464], ["N", "6g", 0.0713, 0.6944, 0.6742]]}}, "values": {"formation_energy_eV_per_atom": -1.286, "energy_above_hull_meV_per_atom": 0, "cohesive_energy_eV_per_atom": 3.93, "band_gap_eV": 4.4, "gap_is_direct": false, "least_direct_gap_eV": 4.62, "density_g_per_cm3": 2.21, "volume_Å3_per_atom": 8.76, "magnetic_order": "none", "dimensions_of_bonding": 3, "is_polar": false, "nearest_neighbours_Å": {"P–N": 1.62, "P–O": 1.75, "Li–N": 1.96, "Li–O": 1.99}, "neighbours": {"Li1": "1 O at 1.99 Å and 3 N at 2.04 Å [LiON₃ tetrahedron]", "Li2": "1 N at 1.96 Å, 3 O (1 at 2.00, 1 at 2.04 and 1 at 2.10 Å), 4 Li (1 at 2.27, 2 at 2.35 and 1 at 2.43 Å) and 1 P at 2.54 Å", "Li3": "4 N at 2.01 to 2.12 Å, 4 Li (1 at 2.31, 2 at 2.42 and 1 at 2.47 Å) and 1 P at 2.47 Å [1 more P at 2.97 Å]", "P": "3 N at 1.62 Å, 1 O at 1.75 Å and 6 Li (3 at 2.47 and 3 at 2.54 Å)", "O1": "8 Li (2 at 1.99 and 6 at 2.00 Å)", "O2": "1 P at 1.75 Å and 6 Li (3 at 2.04 and 3 at 2.10 Å)", "N": "1 P at 1.62 Å and 6 Li at 1.96 to 2.12 Å"}, "lowest_mixture_of_other_formulas": [{"formula": "Li7PN4", "space_group": "P-43n", "share_of_atoms": 0.48, "formation_energy_eV_per_atom": -0.847, "structure_is_from": "the Materials Project"}, {"formula": "Li2O", "space_group": "Fm-3m", "share_of_atoms": 0.36, "formation_energy_eV_per_atom": -1.982, "structure_is_from": "the Materials Project"}, {"formula": "LiPN2", "space_group": "I-42d", "share_of_atoms": 0.16, "formation_energy_eV_per_atom": -0.965, "structure_is_from": "the Materials Project"}], "energy_above_that_mixture_meV_per_atom": -11}, "notes_on_the_results": {"notes": ["Through its 1 O and 3 N, Li1 shares edges with 6 Li, and corners with 10 Li (Li–O/N–Li 107 to 180°) and 3 P. Through its 3 O and 1 N, Li2 shares edges with 4 Li and 1 P, and corners with 14 Li (Li–N/O–Li 92 to 180°) and 1 P. Through its 4 N, Li3 shares edges with 4 Li and 1 P, and corners with 12 Li (Li–N–Li 82 to 165°) and 2 P. Through its 1 O and 3 N, P shares edges with 6 Li, and corners with 12 Li.", "The relaxed crystal is itself among the listed phases, one from the Materials Project, and the Materials Project or the COD lists a sample in its space group.", "No moments survive from a start with parallel spins.", "The band gap is indirect, from a point near k = (0.64, −0.31, 0.45) to Γ. The least direct gap lies at M. Here k is in the reciprocal axes of the conventional cell."]}, "run_times": {"relaxation_and_ground_state": ["r²SCAN single point (25 atoms, 48 k-points, spin-polarised): 9 s on 4 vCPUs (AMD EPYC).", "r²SCAN single point (25 atoms, 192 k-points): 5 s on 16 vCPUs (AMD EPYC).", "r²SCAN relaxation (25 atoms, 48 k-points, 6 steps): 6 s on 16 vCPUs (AMD EPYC).", "r²SCAN single point with band energies (25 atoms, 48 k-points, bands at 53 k-points): 6 s on 16 vCPUs (AMD EPYC).", "r²SCAN single point with band energies, 2 runs (25 atoms, 48 k-points): 7 s (bands at 7 k-points) and 10 s (bands at 26 k-points) on 4 vCPUs (AMD EPYC).", "Together these used 6.3 vCPU-minutes."]}}